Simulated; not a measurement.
{"formula": "HfZr2Ni4Bi4", "space_group": "I-42m", "property": "elastic stiffness", "method": {"name": "r²SCAN, from the stresses under strains of about 1% with the atoms relaxed, at 0 K", "program": "dft", "known_error": "In our tests of r²SCAN on semiconductors and insulators without moments, the bulk modulus was typically 6% from the measured one (167 crystals), and the shear modulus 4%, mostly too high (57)."}, "notes": ["The constants are the independent ones, in Voigt's notation, with x along a and y in the plane of a and b.", "The first three moduli are a polycrystal's, as Hill's means of Reuss's and Voigt's bounds, and they give the sound speeds and the Debye temperature. The hydrostatic bulk modulus is a single crystal's, in the limit of zero pressure. The minimum conductivity is Cahill's estimate of what vibrations alone would carry in the same solid fully disordered, at high temperature, and isn't the crystal's.", "An elastically stable crystal can still have unstable vibrations.", "The values leave out spin–orbit coupling.", "The remaining notes are on the crystal's structure and ground state.", "Without spin–orbit coupling, the gap in r²SCAN of a compound of Pb, Bi or Po can be far wider than the real one, as it is in PbTe and Bi₂Te₃."], "structure": {"cell": {"a": 6.195, "c": 12.219}, "sites": [["Hf", "2a", 0, 0, 0], ["Zr", "4d", 0, 0.5, 0.25], ["Ni", "8i", 0.2337, 0.2337, 0.1295], ["Bi", "4c", 0, 0.5, 0], ["Bi", "4e", 0, 0, 0.268]], "relaxed_in": "r²SCAN", "starting_structure": "a calculated one from the Open Quantum Materials Database"}, "values": {"bulk_modulus_GPa": 105, "shear_modulus_GPa": 58.6, "young_modulus_GPa": 148, "poisson_ratio": 0.27, "elastically_stable": true, "elastic_constants_GPa": {"C11": 193, "C12": 62.5, "C13": 62.1, "C33": 188, "C44": 52.9, "C66": 58.9}, "density_g_per_cm3": 10.1, "hydrostatic_bulk_modulus_GPa": 105, "bulk_modulus_bounds_GPa": [105, 105], "shear_modulus_bounds_GPa": [58.3, 58.8], "universal_anisotropy_index": 0.04, "bulk_over_shear_modulus": 1.8, "young_moduli_along_x_y_z_GPa": [163, 163, 158], "linear_compressibilities_along_x_y_z_per_TPa": [3.12, 3.12, 3.26], "longitudinal_sound_speed_km_per_s": 4.25, "transverse_sound_speed_km_per_s": 2.4, "mean_sound_speed_km_per_s": 2.67, "debye_temperature_K": 287, "minimum_lattice_thermal_conductivity_W_per_m_K": 0.66}, "ground_state": {"method": "r²SCAN", "program": "dft", "energy_above_hull_meV_per_atom": 0, "magnetic_order": "none"}, "run_times": {"this_property": ["r²SCAN relaxation in a fixed cell for the elastic constants, 5 runs (11 atoms, 245 k-points): from 14 s (1 step) to 44 s (4 steps) on 16 vCPUs (AMD EPYC), summing to 2.7 min."]}}